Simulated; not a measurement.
{"formula": "Ti2V3Al3", "space_group": "Pmmm", "property": "magnetic ground state among collinear orders", "method": {"name": "r²SCAN", "program": "dft", "known_error": "On metals of V to Ni other than oxides and halides in our tests, it told rightly whether a magnet has a net moment or is an antiferromagnet in 82 of 96, made strong magnets' net moments 14% too large on average, and gave moments to 13 of 22 that have no magnetic order. Its competing phases and elements may have used any of our builds. Put on one zero, their energies agreed within 0.13 meV per atom in nine of ten, but about one magnetic run in fifty ended in another state."}, "notes": ["The moments are spins alone, and a site's is that within a sphere whose radius is about 0.4 of its atom's shortest bond.", "A label such as V1 counts that element's sites, in the structure's order.", "Plain r²SCAN's moments in the antiferromagnetic metals that we tested were about right where the measured ones are large, but 1 to 2 μB too high where those are about 2 μB or less. Plain r²SCAN also gives moments, small or large, to many metals that have no magnetic order."], "caution": "Some of these results are doubtful; see the notes after them.", "structure": {"cell": {"a": 3.622, "b": 4.019, "c": 8.258}, "sites": [["Ti", "2q", 0, 0, 0.2467], ["V", "1e", 0, 0.5, 0], ["V", "2t", 0.5, 0.5, 0.2422], ["Al", "1b", 0.5, 0, 0], ["Al", "1d", 0.5, 0, 0.5], ["Al", "1g", 0, 0.5, 0.5]], "relaxed_in": "r²SCAN", "starting_structure": "a calculated one from the Alexandria database"}, "values": {"magnetic_order": "antiferromagnetic", "kind_of_order_is_decided_in_this_method": true, "net_moment_μB_per_formula_unit": 0.0, "site_moments_μB": {"V1": [0.51, -0.51], "V2": [1.19, -1.19]}, "list_of_orders": [{"order": "the ground state's order (spins opposed in half of the V1–V2 pairs at 2.71 Å, all of the V1–V1 pairs at 4.05 Å, 2/3 of the V2–V2 pairs at 4.05 Å and none at 4.23 Å)", "energy_meV_per_magnetic_atom": -16.1}, {"order": "spins opposed in all of the V1–V2 pairs at 2.71 Å, none of the V1–V1 pairs at 4.05 Å, none of the V2–V2 pairs at 4.05 Å and all at 4.23 Å (1.4 μB on V)", "energy_meV_per_magnetic_atom": -11.0}, {"order": "spins opposed in half of the V1–V2 pairs at 2.71 Å, all of the V1–V1 pairs at 4.05 Å, 2/3 of the V2–V2 pairs at 4.05 Å and all at 4.23 Å", "energy_meV_per_magnetic_atom": -8.9}, {"order": "spins opposed in all of the V1–V2 pairs at 2.71 Å, none of the V1–V1 pairs at 4.05 Å, none of the V2–V2 pairs at 4.05 Å and none at 4.23 Å (1.3 μB on V)", "energy_meV_per_magnetic_atom": 0}]}, "ground_state": {"method": "r²SCAN", "program": "dft", "energy_above_hull_meV_per_atom": 85}, "notes_on_the_results": {"notes": ["By their coarse meshes of k-points, the list's energies can be several meV off.", "Spins are opposed in half of the V1–V2 pairs at 2.70 Å and in all of the V1–V1 pairs at 3.62 Å. The spins form (110) layers 1.3 Å apart, two up and two down.", "This is the lowest state found from 17 collinear starts. The list's distances and energies, per V, are from rougher runs with fewer k-points, on the structure relaxed from parallel spins. With the two compared states relaxed and with the full k-points, this state lies 19.4 meV per V below the state that parallel spins led to. Some spins of a parallel start turned over by themselves, so there is no relaxed parallel state to compare with. The list leaves out further states, from +0.8 up."]}}